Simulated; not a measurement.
{"formula": "CdZn3O4", "space_group": "Pmn2_1", "property": "point defect", "of": {"defect": "Cd on Zn's site", "site": ["Zn", "4b", 0.2486, 0.3361, 0.5005]}, "method": {"name": "r²SCAN supercell at one k-point, searched from several starting structures in PBEsol, corrected for its size, and set against HSE06's band edges", "program": "VASP 6.6.1, with our DFT code for the band edges and the permittivity, and pydefect 0.10.1 for the correction"}, "notes": ["O₂ is taken as no richer than at 1000 K and 1 bar, and all else is at 0 K.", "An electron that might trap itself beside it wasn't sought. Only the nearest neighbours are listed, so longer bonds may be left out.", "The remaining notes are on the crystal's structure and ground state.", "The gap of an oxide of Zn, Cd, In or tetravalent Sn in r²SCAN is often half the real one."], "caution": "Some of these results are doubtful; see the notes after them.", "structure": {"cell": {"a": 6.657, "b": 5.757, "c": 5.338}, "sites": [["Cd", "2a", 0, 0.1637, 0], ["Zn", "2a", 0, 0.8226, 0.4986], ["Zn", "4b", 0.2486, 0.3361, 0.5005], ["O", "2a", 0, 0.1585, 0.583], ["O", "2a", 0, 0.8025, 0.129], ["O", "4b", 0.2325, 0.6545, 0.6319]], "relaxed_in": "r²SCAN", "starting_structure": "a calculated one from the Alexandria database"}, "values": {"host_band_gap_eV": 1.99, "stable_charges": [0], "transition_levels": [], "formation_energy_with_fermi_level_at_valence_band_top_eV": {"0": 0.37}, "formation_energy_with_fermi_level_in_mid_gap_eV": 0.37, "growth_for_these_energies": {"favours_the_defect": "most", "chemical_potentials_from_elements_at_0_K_eV": {"Cd": -1.41, "Zn": -2.17}, "in_equilibrium_with": ["the phases into which the crystal would decompose, in its place", "solid CdO from the Materials Project", "solid ZnO from the Materials Project"]}}, "ground_state": {"method": "r²SCAN", "program": "our DFT code", "energy_above_hull_meV_per_atom": 25, "magnetic_order": "none"}, "notes_on_the_results": {"notes": ["Charges from +2 to −2 were calculated, in a supercell of 64 atoms whose images lie 10.3 Å apart. There, at one mean-value k-point, away from Γ, VASP relaxed 18 defect structures with PBEsol, and then, with r²SCAN, the best at each charge that the defect held. A relaxation stops, often at its first step in the second functional, once it is predicted to gain under 4 meV more in the first or 8 meV in the second, and that gain is counted. One that runs out of steps may have up to 50 meV left. The size correction (after Kumagai and Oba) uses a static permittivity of 9.7 to 10.6 by axis. Of two sites it is on the one that is lowest at a charge of 0, by 0.10 eV in PBEsol. Its other charges were started only there, and on another site its levels may differ.", "Aligned by the mean electrostatic potential, HSE06's valence-band top lies 0.86 eV below r²SCAN's, and its conduction-band bottom 0.34 eV above r²SCAN's, whose gap is 0.78 eV with the supercell's settings. Unless it is said below, a deep level stays put while those edges move, so its depth changes by that edge's shift.", "The defect is neutral at every Fermi level, with no level in the gap.", "At a charge of 0, it has 4 O at 2.17 Å, where Zn had 4 O at 1.97 to 1.99 Å.", "These energies put the crystal 25 meV per atom above its competing phases of other formulas, which is within the functional's error, so it is taken as level with them, which narrows the chemical potentials' range or fixes them.", "With the Fermi level at the valence-band top, the formation energy is 2.09 eV at a charge of +2. By these runs that charge is never stable, and in a larger cell the defect may not keep it.", "The remaining notes are on the crystal's structure and ground state.", "Learned potentials relaxed some other structures of this formula and put them higher, and DFT didn't calculate them, so one may still be lower."], "on_the_method": {"known_error": "This sort of defect wasn't checked systematically, but donors' levels deeper than 0.1 eV were 0.4 eV from measured ones on average, and anion vacancies' 0.6 eV; formation energies were 0.5 eV off for Schottky and Frenkel pairs, nearly all in halides, and a like calculation of neutral oxygen vacancies was 0.8 eV off."}}, "run_times": {"this_property": ["Our DFT code, r²SCAN single point (16 atoms, 48 k-points): 13 s on 4 vCPUs (Intel Xeon).", "Our DFT code, HSE06 single point (16 atoms, 90 k-points): 2.0 min on 16 vCPUs (Intel Xeon).", "Our DFT code, r²SCAN single point with band energies (16 atoms, 108 k-points, bands at 4 k-points): 26 s on 4 vCPUs (Intel Xeon).", "Our DFT code, r²SCAN DFPT Γ-point phonons, permittivity and Born charges with their ground state (16 atoms, 200 k-points, 990-point k-mesh for the density and further k-points of its own for the field's response): 4.9 min on 16 vCPUs (AMD EPYC).", "pydefect, finite-size charge corrections, 14 runs: 2 to 3 s each on 4 vCPUs (AMD EPYC), summing to 30 s.", "Its runs, timed or not, include those on the perfect crystal, and any on an element, but not those behind its hull of competing phases."]}}